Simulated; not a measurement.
{"material": "rutile TiO₂ with 2 Ca for Ti and 2 O vacancies in 8 formula units, in the lowest arrangement found, stress-free", "wanted": "its energy against competing phases", "series": ["rutile TiO₂ with 2 M for Ti and 2 O vacancies in 8 formula units, in the lowest arrangement found, stress-free: M changes", "rutile TiO₂ with n times 1 Ca for Ti and 1 O vacancy, in the lowest arrangement found, stress-free: the share changes"], "method": "Plane-wave PAW DFT in VASP 6.6.1 (a patched build, r10 and r13), at 0 K and without spin, in a neutral periodic cell, Ti₆Ca₂O₁₄. It has a cutoff of 600 eV, mostly the GW potentials, a correction for Pulay stress, and 16 k-points, moved a quarter of a step off Γ. The learned potential PET-MAD relaxed all 96 distinct arrangements of the added and missing atoms. It then searched for distortions from 222 shaken starts, and PBEsol relaxed its lowest 5 minima and went on from the lowest. The arrangements had two searches, of which the second and longer favoured symmetric ones, and replaced the first only if PBEsol put it 3 meV per formula unit lower. As the cell repeats, its added Ca atoms form endless sheets of sites under 4.7 Å apart. Each functional relaxed the atoms and the lattice itself, and went on downhill wherever a vibration at Γ was unstable, alone or with a strain, whose stiffness was taken from the learned potential. So only distortions with this cell's period were tried. PBEsol had put another form of the rutile cell, with 5.4% less volume, within 20 meV per formula unit of its own, so r²SCAN+rVV10 and the LDA then relaxed it too. That gave no minimum of this phase over 0.5 meV per formula unit below the one that each functional already had, which may be such a form itself. Each other phase has its own search and relaxations, in a cell and on a k-mesh of its own. The α-PbO₂-type and brookite cells had no test of their vibrations in DFT. For the brookite cell, each functional relaxed PBEsol's lowest form and at least one other, which PBEsol put within 20 meV per formula unit of its lowest, or within 5 meV for each 1% less volume, and which was over 2% denser or the first search's lowest. Each kept its own lowest that was still that phase. PBEsol had put 2 other forms of the anatase cell, with up to 7.0% less volume, within 26 meV per formula unit of its own, so r²SCAN+rVV10 and the LDA then relaxed them too. Since the functionals then had different forms of the anatase cell, r²SCAN+rVV10, PBEsol and the LDA each relaxed another functional's form too. That gave no minimum of this phase over 0.5 meV per formula unit below the one that each functional already had, which may be such a form itself. Each functional's values are for the lowest minimum of this phase that it reached, to within 0.5 meV per formula unit, and any force constants that it takes from PBEsol are for PBEsol's own relaxation of that form or of its start. HSE06's energies are for the r²SCAN+rVV10 structures, as PBEsol's on a fine k-mesh plus the hybrid's change from it on a coarse one. For the anatase cell it has the lower of two: on the form that r²SCAN+rVV10 kept, and on that functional's relaxation of the one that PBEsol had chosen.", "definitions": "A formula unit is that of the undoped host, TiO₂, with its share of any added or missing atoms. Energies have no zero-point or thermal part, and no surfaces. A cell's framework is the bonds of the cations on Ti's sites, up to 1.3 times each one's mean length. The cell counts as its phase while it keeps most of the ideal framework's bonds, gains few others, and keeps roughly its shape, so it may be tilted, distorted, or rebuilt around a dopant. Coordinations are Hoppe's effective ones.", "known_errors": ["Against measurements, where the first method is judged by marks that were set beforehand.", "The enthalpy from undoped rutile to anatase, brookite and α-PbO₂-type TiO₂, in r²SCAN+rVV10, PBEsol, the LDA and HSE06: 3 changes are off by 169%, 287%, 240% and 305% of their mean size (mark 50%); the sign is right in 0, 0, 0 and 0 of 3 (mark 100%). That misses.", "Every method here puts undoped anatase, brookite and α-PbO₂-type TiO₂ below rutile, though all three are measured to lie above it.", "In four cases, finer k-meshes moved these energies by up to 1.5 meV per formula unit (6% of that difference), and HSE06's by up to 4 meV (1% of that one).", "A doped cell is one arrangement, and not an average over them. So the arrangement, and the cell's shape, can decide the sign of a change, and of a trend with the share.", "The learned potential slightly favours polar forms. Of the first 135 cells that were searched again from another seed, two ended lower, by 1 and 4 meV per formula unit. "], "doubts": ["Some of these results are doubtful; see the notes after them."], "the anatase phase's energy over the rutile one's, in meV per formula unit": {"r²SCAN+rVV10": -172.6, "PBEsol": -165.8, "LDA": -151.3, "HSE06": -214.0, "methods_agree_on_the_sign": "yes"}, "the α-PbO₂-type phase's energy over the rutile one's, in meV per formula unit": {"r²SCAN+rVV10": -123.3, "PBEsol": -80.7, "LDA": -115.1, "HSE06": -63.8, "methods_agree_on_the_sign": "yes"}, "the brookite phase's energy over the rutile one's, in meV per formula unit": {"r²SCAN+rVV10": -139.1, "PBEsol": -122.6, "LDA": -142.3, "methods_agree_on_the_sign": "yes"}, "changes": {"from": "rutile TiO₂, stress-free", "the anatase phase's energy over the rutile one's, in meV per formula unit": {"r²SCAN+rVV10": -168.3, "PBEsol": -103.0, "LDA": -116.7, "HSE06": -122.7, "methods_agree_on_the_sign": "yes"}, "the α-PbO₂-type phase's energy over the rutile one's, in meV per formula unit": {"r²SCAN+rVV10": -96.7, "PBEsol": -58.3, "LDA": -86.6, "HSE06": -57.6, "methods_agree_on_the_sign": "yes"}, "the brookite phase's energy over the rutile one's, in meV per formula unit": {"r²SCAN+rVV10": -123.4, "PBEsol": -81.3, "LDA": -110.9, "HSE06": -86.6, "methods_agree_on_the_sign": "yes"}}, "each_phase_in_r²SCAN+rVV10": {"rutile": {"space_group": "Ima2", "a_b_c_A": [4.739, 4.739, 3.204], "volume_per_formula_unit_A3": 35.44, "mean_bond_A_and_coordination": {"Ti": [1.884, 4.7], "Ca": [2.363, 6.1]}, "framework's_bonds": {"ideal": 42, "lost": 0, "new": 2}, "largest_shift_from_an_ideal_site_A": 0.51, "HSE06_gap_eV": 4.24}, "anatase": {"space_group": "P1", "a_b_c_A": [3.83, 3.466, 11.148], "volume_per_formula_unit_A3": 35.21, "mean_bond_A_and_coordination": {"Ti": [1.871, 4.5], "Ca": [2.293, 5.6]}, "framework's_bonds": {"ideal": 42, "lost": 4, "new": 4}, "largest_shift_from_an_ideal_site_A": 1.48, "HSE06_gap_eV": 4.84}, "α-PbO₂-type": {"space_group": "P1", "a_b_c_A": [4.847, 5.254, 5.228], "volume_per_formula_unit_A3": 32.55, "mean_bond_A_and_coordination": {"Ca": [2.334, 6.2], "Ti": [1.896, 4.8]}, "framework's_bonds": {"ideal": 42, "lost": 0, "new": 5}, "largest_shift_from_an_ideal_site_A": 1.3, "HSE06_gap_eV": 4.46}, "brookite": {"space_group": "P1", "a_b_c_A": [9.634, 5.624, 5.181], "volume_per_formula_unit_A3": 34.6, "mean_bond_A_and_coordination": {"Ti": [1.91, 5.0], "Ca": [2.345, 5.8]}, "framework's_bonds": {"ideal": 42, "lost": 1, "new": 5}, "largest_shift_from_an_ideal_site_A": 1.26, "HSE06_gap_eV": 4.67}}, "notes_on_the_results": {"doubts": ["From some starts the learned potential relaxed the rutile cell into another structure, which it put about 171 meV per formula unit lower, so that cell is probably only metastable.", "The rutile cell is partly rebuilt, since its framework has 2 bonds that the ideal phase lacks.", "The anatase cell ends in a different form in each functional, so their values are for different structures, in which some distances differ by about 1.7 Å or more, even at one volume.", "From some starts the learned potential relaxed the anatase cell into another structure, which it put about 76 meV per formula unit lower, so that cell is probably only metastable.", "The anatase cell is partly rebuilt, since in r²SCAN+rVV10 and the LDA its framework has 4 bonds that the ideal phase lacks.", "The anatase cell is partly rebuilt, since in PBEsol its framework has 2 bonds that the ideal phase lacks.", "The anatase cell is at the edge of what counts as that phase, since in r²SCAN+rVV10 its bonds or its shape have changed by more than the search itself allowed.", "From some starts the learned potential relaxed the α-PbO₂-type cell into another structure, which it put about 158 meV per formula unit lower, so that cell is probably only metastable.", "The α-PbO₂-type cell is partly rebuilt, since its framework has 5 bonds that the ideal phase lacks.", "From some starts the learned potential relaxed the brookite cell into another structure, which it put about 81 meV per formula unit lower, so that cell is probably only metastable.", "The brookite cell is partly rebuilt, since its framework has 5 bonds that the ideal phase lacks.", "HSE06's energy for the anatase cell isn't for the form that r²SCAN+rVV10 kept, but for another of that functional's relaxed forms, which HSE06 puts 38 meV per formula unit lower."]}, "run_times": ["a search with the learned potential PET-MAD, 4 runs (22 atoms): 254 to 399 s each on 16 vCPUs (AMD EPYC, Intel Xeon).", "a search with the learned potential PET-MAD, 4 runs (22 atoms): 181 to 383 s each on 32 vCPUs (AMD EPYC, Intel Xeon).", "PBEsol relaxation in VASP, 23 runs (22 atoms): 58 to 580 s each on 16 vCPUs (AMD EPYC, Intel Xeon).", "PBEsol forces on displaced atoms in VASP, 11 runs (22 atoms): 711 to 1,974 s each on 16 vCPUs (AMD EPYC, Intel Xeon).", "r²SCAN+rVV10 relaxation in VASP, 15 runs (22 atoms): 324 to 1,713 s each on 16 vCPUs (AMD EPYC, Intel Xeon).", "PBEsol permittivity and Born charges by perturbation theory in VASP, 5 runs (22 atoms): 508 to 1,418 s each on 16 vCPUs (AMD EPYC, Intel Xeon).", "r²SCAN+rVV10 forces on displaced atoms in VASP, 16 runs (22 atoms): 758 to 1,728 s each on 16 vCPUs (AMD EPYC, Intel Xeon).", "LDA relaxation in VASP, 10 runs (22 atoms): 68 to 634 s each on 16 vCPUs (AMD EPYC, Intel Xeon).", "LDA forces on displaced atoms in VASP, 7 runs (22 atoms): 73 to 930 s each on 16 vCPUs (AMD EPYC, Intel Xeon).", "r²SCAN+rVV10 relaxation under constant forces in VASP (22 atoms): 1,500 s on 16 vCPUs (AMD EPYC).", "r²SCAN+rVV10 levels on a fine mesh in VASP (22 atoms): 659 s on 16 vCPUs (AMD EPYC).", "PBEsol relaxation under constant forces in VASP (22 atoms): 165 s on 16 vCPUs (Intel Xeon).", "PBEsol levels on a fine mesh in VASP, 6 runs (22 atoms): 191 to 345 s each on 16 vCPUs (AMD EPYC, Intel Xeon).", "LDA permittivity and Born charges by perturbation theory in VASP (22 atoms): 824 s on 16 vCPUs (Intel Xeon).", "LDA relaxation under constant forces in VASP (22 atoms): 269 s on 16 vCPUs (AMD EPYC).", "LDA levels on a fine mesh in VASP (22 atoms): 172 s on 16 vCPUs (Intel Xeon).", "HSE06 single point in VASP, 5 runs (22 atoms): 415 to 700 s each on 32 vCPUs (AMD EPYC, Intel Xeon).", "dielectric-dependent hybrid single point in VASP (22 atoms): 558 s on 32 vCPUs (AMD EPYC).", "a relaxation with the learned potential PET-MAD, 4 runs (22 atoms): 45 to 60 s each on 8 vCPUs (AMD EPYC, Intel Xeon)."]}